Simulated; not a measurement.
{"series": "Capture at the levels of Fe_Hf in hafnon, HfSiO₄", "what_changes": "the charge", "about": "These values are gathered from the members' own records, and the series may have further members that aren't given here. A pair of members is compared in the methods that have both. The methods disagree on it if two put it in opposite orders, each by more than any stated margin, and it's otherwise too close to tell if one is within that margin. Signs are counted likewise. A percentage is null where the mean size is within the margin. Agreement between methods doesn't show that they're right.", "quantities": [{"quantity": "the level above the valence band, in eV", "methods_and_checks": ["DFT, in supercells of 120 to 224 sites, with the screened hybrid HSE06, r²SCAN with 1/ε∞ of exact exchange (DD-r²SCAN), the middle-range hybrid HISS and plain r²SCAN. Each has its own band edges and its own curves, along the line between the two charges' minima. A small v is a vacancy. HSE06's levels passed their lab check, missing 55 measured ones, mostly in Si, Ge and GaN, by 0.13 eV on average (10% of the gap), while HISS's and r²SCAN's failed it. HSE06's differences within a host missed by 0.14 eV, nearly their own mean size, its only three in oxides were about 0.4 eV too shallow, and no gate oxide or silicon nitride was checked."], "members": [{"member": "(0/-1)", "note": "Its own record has further notes.", "HSE06": 0.64, "DD-r²SCAN": 1.39, "HISS": 1.17}, {"member": "(-1/-2)", "HSE06": 4.03, "DD-r²SCAN": 4.83, "HISS": 4.3, "r²SCAN": 3.61}], "agreement": {"margin": 0.03, "all methods": {"on_each_member's_sign": {"agree": 2, "disagree": 0}, "on_each_pair's_order": {"agree": 1, "disagree": 0}}, "DD-r²SCAN against HSE06": {"on_each_member's_sign": {"agree": 2, "disagree": 0}, "on_each_pair's_order": {"agree": 1, "disagree": 0}, "mean_difference": 0.775, "mean_absolute_difference_as_percent_of_the_mean_size": 33.2, "mean_absolute_difference_in_changes_between_members_as_percent_of_their_mean_size": 1.5}, "HISS against HSE06": {"on_each_member's_sign": {"agree": 2, "disagree": 0}, "on_each_pair's_order": {"agree": 1, "disagree": 0}, "mean_difference": 0.4, "mean_absolute_difference_as_percent_of_the_mean_size": 17.1, "mean_absolute_difference_in_changes_between_members_as_percent_of_their_mean_size": 7.7}}}, {"quantity": "the mean of the two charges' relaxation energies, in eV", "methods_and_checks": ["DFT, in supercells of 120 to 224 sites, with the screened hybrid HSE06, r²SCAN with 1/ε∞ of exact exchange (DD-r²SCAN), the middle-range hybrid HISS and plain r²SCAN. Each has its own band edges and its own curves, along the line between the two charges' minima. A small v is a vacancy. These missed their lab check: 20 in HSE06, mostly in GaN, were too large by 0.17 eV on average (53% of their mean), as an offset and not a factor, though changes within a host were good to 28%."], "members": [{"member": "(0/-1)", "note": "Its own record has further notes. HSE06's, DD-r²SCAN's and HISS's rest on an extended curve.", "HSE06": 1.15, "DD-r²SCAN": 1.44, "HISS": 1.53}, {"member": "(-1/-2)", "HSE06": 0.91, "DD-r²SCAN": 0.97, "HISS": 1.0, "r²SCAN": 0.81}], "agreement": {"margin": 0.03, "all methods": {"on_each_member's_sign": {"agree": 2, "disagree": 0}, "on_each_pair's_order": {"agree": 1, "disagree": 0}}, "DD-r²SCAN against HSE06": {"on_each_member's_sign": {"agree": 2, "disagree": 0}, "on_each_pair's_order": {"agree": 1, "disagree": 0}, "mean_difference": 0.175, "mean_absolute_difference_as_percent_of_the_mean_size": 17.0, "mean_absolute_difference_in_changes_between_members_as_percent_of_their_mean_size": 95.8}, "HISS against HSE06": {"on_each_member's_sign": {"agree": 2, "disagree": 0}, "on_each_pair's_order": {"agree": 1, "disagree": 0}, "mean_difference": 0.235, "mean_absolute_difference_as_percent_of_the_mean_size": 22.8, "mean_absolute_difference_in_changes_between_members_as_percent_of_their_mean_size": 120.8}}}]}